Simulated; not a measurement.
{"stack_from_the_bottom_up": "Al-terminated CuAl2(110) | about 12 Cl atoms per nm² | Al2-terminated CuAl2(110)", "subject": "The electrical resistance and the adhesion of a join that holds foreign atoms, such as an etch, a precursor or the air leaves, as at the floor of a via in a chip's wiring.", "series": ["Conductors on both sides of about 12 Cl atoms per nm² (what changes is the conductor)", "Cl between two crystals of Al-terminated CuAl2(110) (what changes is its amount)", "About 12 foreign atoms per nm² between two crystals of Al-terminated CuAl2(110) (what changes is their element)"], "method": {"structure": "Plane-wave PAW r²SCAN in our DFT code, at 0 K, with a smooth cutoff centred on 450 eV and no spin–orbit coupling. The slab has 109 atoms and 61 Å², with vacuum beyond it and a dipole correction. Its crystals share one plane lattice, at which each bulk was relaxed along the normal. Each lead's outer planes keep that bulk's spacing, and the upper ones move as one block. The rest was relaxed with 12 k-points in the plane and 0.2 eV of Gaussian smearing, without spin.", "search": "The learned potentials PET-MAD-XS and PET-MAD proposed forms, in 1,980 relaxations and short anneals. Those varied each crystal's translation and twin, the foreign atoms' places, those of a compound's unlike atoms, and the number of each lead's atoms at its face (by whole formula units), which come from or go to its bulk. The first, independent searches ended 0.00, 0.03, 0.05 and 0.12 J/m² over PET-MAD's lowest, and others went on from their forms, so a lower one may well exist. r²SCAN relaxed 12 forms, and the lowest that kept both leads' crystals whole is given. The faces, their orientation and the repeat were chosen, and the foreign atoms were kept at the join and from forming a gas's molecules, so their loss wasn't tried.", "resistance": "Landauer transmission at zero bias between two semi-infinite perfect crystals, from plane-wave PAW DFT in our DFT code, in r²SCAN, PBEsol and LAK (the meta-GGA of Lebeda, Aschebrock and Kümmel), all on one structure. The junction's potential comes from a slab of 196 atoms, with about 15 Å or more of each crystal, k-points that span 38 Å or more, a Gaussian smearing of 0.1 eV and no search for lower electronic states. Each crystal's potential comes from a bulk run of its own. The plane waves fade out smoothly around 450 eV in r²SCAN, 390 eV in PBEsol and 570 eV in LAK. The conductance per area, G, is averaged over the electrons' energies at 300 K, with the atoms at rest, and is summed over 1,288 inequivalent k-points in r²SCAN, which the program refined. With G₁ and G₂ the perfect crystals' ballistic conductances, the specific resistance is 1/G − (1/G₁ + 1/G₂)/2, a formula that takes the arriving electrons' directions to be randomised. 1 fΩ m² is 10⁻¹⁵ Ω m².", "adhesion": "The work of separation is the least that was found for a cut at the join, with the foreign atoms free to take any place on either face, so a fast crack may need more. The leads' atoms only relax after each such move, though that can rebuild a face. None comes from or goes to the bulk on parting, so the faces keep any vacancies of the join. The potentials relaxed 692 partings, and r²SCAN their best 6. Those came from two independent searches, whose works agreed within 0.01 J/m². They tried other places for the foreign atoms only in cuts that ran among them or within about a plane of the nearest, though then from any depth, and only relaxed the other cuts. Each half keeps the stack's plane lattice, and was shaken and relaxed by r²SCAN, with no other search for reconstructions. The energies are single points with 28 k-points and 0.15 eV of smearing, extrapolated to none, each with a search for lower electronic states, which tries other magnetic orders in r²SCAN only. PBEsol and RPBE use r²SCAN's structures, scaled evenly to their own mean volume of the two leads."}, "checks_and_errors": {"resistance": "This method missed its lab check. On sharp joins of 27 pairs of elemental metals, the main method differed from the resistances measured in cold, mostly sputtered multilayers by a factor of 1.8 on average, with 16 too high, and several off by over threefold. A magnet counted by a quarter of the sum of its two spins' resistances. Without the 4 pairs that mix most in those samples the mean factor was 1.6. Where two pairs' measurements differ by over 75%, it ordered them rightly 83% of the time. Through a layer of h-BN it was many orders of magnitude under the one measurement, whose transferred sheet may not have been in clean contact. We found no usable measurement for a conducting liner, a residue or a compound's join. As a second code, SIESTA with TBtrans repeated 88 of our smaller junctions in PBEsol, on the same structures and by the same formula. Of those, 53 had a liner or residue, and 81 were drawn at random. It gave no result on 2 more. It hadn't finished 2 more. Our DFT code's whole resistance differed from SIESTA's by a median 1.9%, and by at most 17%.", "adhesion": "Works of adhesion missed our lab check, on 12 similar pairs, nearly all with Cu. Clean cells at 0 K differed from the measurements, most of which were made hot, by 99% of their size on average (10 too high).", "our_tests_of_these_stacks": "In 12 stacks, longer leads with refined k-points moved the resistance by under 4%, but by 9% through graphene. In eight, denser k-points moved the work by under 1%. The structure is far less sure. Nearly tied forms have differed twofold in resistance. In ten such joins a repeat of 1.6 to 2 times the area, with nearly the same amount, changed the resistance by a median 11% and by up to 33%. It changed the work by a median 11% and by up to 43%, except that the weakest join's doubled. Those changes include any misses of the searches. In 12 drawn at random, a search of twice the effort from another seed ended over 0.01 J/m² lower twice and higher twice, by up to 0.09 J/m² (about 4% of a typical work). ", "limits": "A join with foreign atoms is in the lowest form that was found with the conductors' faces free to rearrange, and not as a process would leave it. Leads of one conductor are aligned or twinned, so their clean join has no ordinary grain boundary and little or no resistance, whereas two conductors' has its own. The repeat is too small for wide islands. Semilocal functionals can make an oxide or a halide conduct too well."}, "layers_in_r²SCAN": {"lower CuAl2": {"crystal": "θ phase", "surface_cells": 3, "principal_strains_in_the_plane_percent": [0.0, 0.0], "strain_along_the_normal_percent": 0.0}, "Cl": {"atoms": {"Cl": 7}, "atoms_per_nm2": 11.5, "range_of_their_heights_A": 3.48}, "upper CuAl2": {"crystal": "θ phase", "surface_cells": 3, "principal_strains_in_the_plane_percent": [0.0, 0.0], "strain_along_the_normal_percent": 0.0, "least_angle_between_its_closest_rows_and_those_of_the_crystal_below_deg": 0}, "the_conductor's_atoms_at_the_join_beyond_two_perfect_faces": 0}, "resistance": {"by_method": {"r²SCAN": {"specific_resistance_fOhm_m2": 2260, "conductance_per_fOhm_m2": 0.0004425, "perfect_crystal's_ballistic_conductance_per_fOhm_m2": 0.892, "percent_of_channels_reflected": 100, "program's_estimate_of_the_k_sum's_error_in_the_conductance_percent": 1.0}, "PBEsol": {"specific_resistance_fOhm_m2": 1520, "conductance_per_fOhm_m2": 0.0006596, "perfect_crystal's_ballistic_conductance_per_fOhm_m2": 0.918, "percent_of_channels_reflected": 99.9, "program's_estimate_of_the_k_sum's_error_in_the_conductance_percent": 1.0}, "LAK": {"specific_resistance_fOhm_m2": 2320, "conductance_per_fOhm_m2": 0.0004309, "perfect_crystal's_ballistic_conductance_per_fOhm_m2": 0.878, "percent_of_channels_reflected": 100, "program's_estimate_of_the_k_sum's_error_in_the_conductance_percent": 1.0}}, "range_across_methods_as_percent_of_their_mean": 39.6, "what_it_adds_to_a_via_of_10_by_10_nm_in_r²SCAN_ohm": 22600}, "adhesion": {"the weakest cut": {"work_of_separation_J_m2": {"r²SCAN": 0.03, "PBEsol": 0.02, "RPBE": -0.01}, "Cl_atoms_on_each_half": {"lower": 3, "upper": 4}, "outer_layers_of_each_relaxed_half_ending_at_its_face": {"lower": "3 Al / 5 Cu + 4 Al (over 0.8 Å) / 1 Al / 3 Cl", "upper": "1 Cu / 3 Al / 3 Cl + 1 Al / 1 Cl"}, "work_functions_of_the_parted_faces_in_r²SCAN_eV": {"lower half": 4.5, "upper half": 5.28}}}, "other_low_forms": [{"r²SCAN_energy_over_the_given_form_J_m2": 0.002, "r²SCAN_specific_resistance_fOhm_m2": 2180, "doubts": ["Some of these results are doubtful; see the notes after them."], "notes_on_the_results": {"doubts": ["In r²SCAN: a crystal's potential in the slab strays from its bulk's by over 0.15 eV somewhere, so the slab may be too short.", "In r²SCAN: under 1% of the channels pass, so this is tunnelling, for which the method gives only trends and orders of magnitude."]}}, {"r²SCAN_energy_over_the_given_form_J_m2": 0.014, "r²SCAN_specific_resistance_fOhm_m2": 2000, "doubts": ["Some of these results are doubtful; see the notes after them."], "notes_on_the_results": {"doubts": ["In r²SCAN: a crystal's potential in the slab strays from its bulk's by over 0.15 eV somewhere, so the slab may be too short.", "In r²SCAN: under 1% of the channels pass, so this is tunnelling, for which the method gives only trends and orders of magnitude."]}}], "with_copper_for_comparison": {"Cu(111) | about 12 Cl atoms per nm² | Cu(111)": {"specific_resistance_fOhm_m2": {"r²SCAN": 182, "PBEsol": 129, "LAK": 200}, "work_of_separation_J_m2": {"r²SCAN": 0.04, "PBEsol": 0.02, "RPBE": -0.03}}}, "bonds_and_charges_in_r²SCAN": {"Cl": {"its_atoms": {"Cl": {"atoms": 7}}, "their_neighbours": {"Cl-Al": {"shortest_A": 2.12, "within_2.68_A": {"for_each_atom": 1.7, "mean_A": 2.3}}, "Cl-Cl": {"shortest_A": 3.36}, "Cl-Cu": {"shortest_A": 3.57}}, "the_leads'_atoms_that_it_touches_beyond_that_range": {"Al": {"atoms": 8}}}, "the leads' deeper relaxed planes": {"lower CuAl2": {"Al": {"atoms": 12}, "Cu": {"atoms": 6}}, "upper CuAl2": {"Cu": {"atoms": 7}, "Al": {"atoms": 15}}}}, "notes": ["From the bottom up, the repeat's layers of atoms around the Cl are 3 Al / 5 Cu + 4 Al (over 0.9 Å) / 1 Al / 3 Cl / 1 Cl / 3 Cl + 1 Al / 3 Al / 1 Cu / 6 Cu + 3 Al (over 1.0 Å), with 0.9, 1.8, 1.0, 1.8, 1.6, 1.8, 0.6 and 1.2 Å between their mean heights. One plane there is crossed by no bond of under 2.94 Å between the leads' atoms.", "A small or negative work, as in r²SCAN, PBEsol and RPBE, is unsure, since these methods have no long-range dispersion and only r²SCAN relaxed the gap. A negative one can mean that the rearranged halves lie lower, or that the faces repel at that gap in that method.", "In r²SCAN, PBEsol and LAK: a crystal's potential in the slab strays from its bulk's by over 0.15 eV somewhere, so the slab may be too short.", "In r²SCAN, PBEsol and LAK: under 1% of the channels pass, so this is tunnelling, for which the method gives only trends and orders of magnitude."], "structure": {"about": "The relaxed slab. Its first 21 atoms and its next 27 are perfect crystal, which the lower and the upper lead continue.", "cell_A": [[8.357, 0.0, 0.0], [-4.0471, 7.3117, 0.0], [0.0, 0.0, 43.0]], "atoms_A": [["Al", 5.603, 0.054, 10.744], ["Al", -2.666, 4.929, 10.744], ["Al", 1.469, 2.492, 10.744], ["Al", 2.85, 0.109, 9.392], ["Al", 2.937, 4.983, 9.392], ["Al", -1.285, 2.546, 9.392], ["Al", 4.222, 2.437, 9.392], ["Al", 0.0, 0.0, 9.392], ["Al", 0.088, 4.874, 9.392], ["Al", 1.469, 2.492, 8.041], ["Al", 5.603, 0.054, 8.041], ["Al", -2.666, 4.929, 8.041], ["Cu", 1.425, 0.054, 7.27], ["Cu", 1.512, 4.929, 7.27], ["Cu", 5.647, 2.492, 7.27], ["Cu", -0.555, 6.147, 7.27], ["Cu", 3.58, 3.71, 7.27], ["Cu", -0.642, 1.273, 7.27], ["Al", 3.536, 1.273, 6.5], ["Al", 3.624, 6.147, 6.5], ["Al", -0.599, 3.71, 6.5], ["Cu", 4.094, 4.764, 30.319], ["Cu", -0.041, 7.201, 30.319], ["Cu", -0.128, 2.327, 30.319], ["Cu", 6.161, 3.546, 30.319], ["Cu", 2.027, 5.983, 30.319], ["Cu", 1.939, 1.108, 30.319], ["Al", 6.118, 1.108, 31.089], ["Al", 1.983, 3.546, 31.089], ["Al", -2.152, 5.983, 31.089], ["Al", 3.364, 1.163, 32.441], ["Al", -0.771, 3.6, 32.441], ["Al", 3.451, 6.037, 32.441], ["Al", 4.736, 3.491, 32.441], ["Al", 0.602, 5.928, 32.441], ["Al", 0.514, 1.054, 32.441], ["Al", 1.983, 3.546, 33.792], ["Al", -2.152, 5.983, 33.792], ["Al", 6.118, 1.108, 33.792], ["Cu", 2.027, 5.983, 34.563], ["Cu", 1.939, 1.108, 34.563], ["Cu", 6.161, 3.546, 34.563], ["Cu", 4.094, 4.764, 34.563], ["Cu", -0.041, 7.201, 34.563], ["Cu", -0.128, 2.327, 34.563], ["Al", 4.05, 2.327, 35.333], ["Al", -0.085, 4.764, 35.333], ["Al", 4.138, 7.201, 35.333], ["Al", 1.584, 7.24, 16.455], ["Al", -2.641, 5.096, 16.494], ["Al", 1.449, 2.519, 16.393], ["Cu", 1.517, 4.904, 15.632], ["Cu", 4.112, 2.488, 24.672], ["Cu", 1.421, 0.108, 15.687], ["Cu", 3.629, 3.725, 15.714], ["Cu", -0.68, 1.287, 15.693], ["Cu", -0.546, 6.146, 15.651], ["Al", 3.643, 6.16, 15.066], ["Al", -0.585, 3.725, 14.945], ["Al", 3.513, 1.262, 15.073], ["Al", 0.879, 6.211, 13.571], ["Al", 5.004, 3.739, 13.581], ["Al", 0.754, 1.327, 13.583], ["Al", 6.286, 1.248, 13.576], ["Al", -1.983, 6.09, 13.593], ["Al", 2.177, 3.65, 13.581], ["Al", 3.543, 1.279, 12.302], ["Al", 3.621, 6.151, 12.299], ["Al", -0.606, 3.701, 12.251], ["Cu", -0.555, 6.149, 11.496], ["Cu", 3.58, 3.717, 11.49], ["Cu", -0.645, 1.263, 11.482], ["Cu", 1.509, 4.928, 11.488], ["Cu", 5.642, 2.488, 11.483], ["Cu", 1.429, 0.057, 11.494], ["Al", 3.529, 6.116, 24.111], ["Al", 3.771, 0.3, 23.9], ["Al", 3.311, 2.858, 22.459], ["Al", 0.486, 1.025, 24.078], ["Al", 5.657, 2.509, 16.052], ["Al", 0.173, 5.041, 17.763], ["Al", 6.195, 1.074, 25.23], ["Al", 2.011, 3.541, 25.61], ["Al", -2.201, 5.991, 25.45], ["Cu", 6.156, 3.489, 26.02], ["Cu", 2.046, 5.986, 26.079], ["Cu", 2.021, 1.106, 26.012], ["Cu", -0.102, 2.303, 26.077], ["Cu", 4.124, 4.727, 26.051], ["Cu", -0.01, 7.162, 26.202], ["Al", 4.145, 7.209, 26.954], ["Al", 4.125, 2.296, 27.096], ["Al", -0.119, 4.728, 26.775], ["Al", 1.427, 7.259, 28.232], ["Al", 1.311, 2.36, 28.214], ["Al", 5.513, 4.791, 28.2], ["Al", 6.849, 2.286, 28.195], ["Al", 2.693, 4.723, 28.217], ["Al", -1.478, 7.147, 28.225], ["Al", 4.047, 2.332, 29.687], ["Al", -0.093, 4.767, 29.509], ["Al", 4.139, 7.2, 29.581], ["Cl", 1.312, 6.691, 18.798], ["Cl", 1.077, 2.162, 22.156], ["Cl", -0.544, 6.404, 22.179], ["Cl", 0.975, 3.15, 18.695], ["Cl", 2.966, 5.133, 22.125], ["Cl", -1.852, 5.048, 18.79], ["Cl", 4.233, 2.424, 20.598]]}, "run_times": ["r²SCAN relaxation of a bulk crystal, in our DFT code (6 atoms): 13 s on 16 vCPUs (AMD EPYC).", "r²SCAN relaxation of the bulk crystals on their common plane lattice, in our DFT code (6 atoms): 15 s on 16 vCPUs (AMD EPYC).", "search for the stack's forms with the learned potentials PET-MAD-XS and PET-MAD, 7 runs (109 to 112 atoms): 1,099 to 3,528 s each on 16 vCPUs (AMD EPYC, Intel Xeon).", "r²SCAN relaxation of the stack, in our DFT code, 12 runs (109 to 112 atoms): 123 to 1,417 s each on 16 vCPUs (AMD EPYC, Intel Xeon).", "r²SCAN single point of a strained bulk crystal, in our DFT code (6 atoms): 23 s on 16 vCPUs (AMD EPYC).", "r²SCAN single point, in our DFT code (109 atoms): 32 s on one H100.", "r²SCAN single point, in our DFT code, 2 runs (109 atoms): 645 to 1,245 s each on 32 vCPUs (Intel Xeon).", "search for the weakest cut with the learned potentials PET-MAD-XS and PET-MAD, 2 runs (109 atoms): 348 to 426 s each on 16 vCPUs (AMD EPYC, Intel Xeon).", "r²SCAN relaxation of one of the parted halves, in our DFT code, 12 runs (52 to 57 atoms): 48 to 193 s each on 16 vCPUs (AMD EPYC, Intel Xeon).", "r²SCAN single point, in our DFT code, 2 runs (52 to 57 atoms): 298 to 365 s each on 16 vCPUs (AMD EPYC).", "PBEsol relaxation of a bulk crystal, in our DFT code (6 atoms): 15 s on 16 vCPUs (AMD EPYC).", "PBEsol single point, in our DFT code, 2 runs (52 to 57 atoms): 144 to 151 s each on 16 vCPUs (AMD EPYC).", "RPBE relaxation of a bulk crystal, in our DFT code (6 atoms): 29 s on 16 vCPUs (AMD EPYC).", "RPBE single point, in our DFT code, 2 runs (52 to 57 atoms): 153 to 181 s each on 16 vCPUs (AMD EPYC).", "PBEsol single point, in our DFT code (109 atoms): 18 s on one H100.", "RPBE single point, in our DFT code (109 atoms): 36 s on one H100.", "r²SCAN transmission in our DFT code, 6 runs (196 atoms): 63 to 383 s each on one H100.", "PBEsol transmission in our DFT code, 2 runs (196 atoms): 52 to 275 s each on one H100.", "LAK transmission in our DFT code, 2 runs (196 atoms): 86 to 422 s each on one H100."]}